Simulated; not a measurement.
{"formula": "ScVCl6", "space_group": "C2/c", "property": "magnetic ground state among collinear orders", "method": {"name": "r²SCAN+U+rVV10 (U = 1 eV on V)", "program": "dft", "known_error": "On oxides and halides with a U in our tests, it told rightly whether a magnet has a net moment or is an antiferromagnet in 158 of 184, missed measured ordered moments by 0.3 μB on average, and gave an order to 10 of 11 that really have none. Its competing phases and elements may have used any of our builds. Put on one zero, their energies agreed within 0.13 meV per atom in nine of ten, but about one magnetic run in fifty ended in another state."}, "notes": ["The moments are spins alone, and a site's is that within a sphere whose radius is about 0.4 of its atom's shortest bond.", "In our tests on five chlorides and bromides, the gap in r²SCAN with a U was up to 1.5 eV too narrow.", "With a U, an order of the d orbitals can distort a crystal far more than it really does."], "caution": "Some of these results are doubtful; see the notes after them.", "structure": {"cell": {"a": 6.188, "b": 10.748, "c": 11.714, "beta": 90.51}, "sites": [["Sc", "4e", 0, 0.1673, 0.25], ["V", "4e", 0, 0.4999, 0.25], ["Cl", "8f", 0.144, 0.3385, 0.3699], ["Cl", "8f", 0.1698, 0.3468, 0.8682], ["Cl", "8f", 0.1859, 0.0063, 0.3675]], "relaxed_in": "r²SCAN+U+rVV10 (U = 1 eV on V)", "starting_structure": "a calculated one, made by putting other elements into a structure from the Materials Project or the Crystallography Open Database and relaxing it with the learned potential PET-OMat"}, "values": {"magnetic_order": "antiferromagnetic", "kind_of_order_is_decided_in_this_method": false, "net_moment_μB_per_formula_unit": 0.0, "site_moments_μB": {"V": [1.75, -1.75]}, "list_of_orders": [{"order": "spins opposed in all of the V–V pairs at 5.86 Å and 2/3 at 6.20 Å", "energy_meV_per_magnetic_atom": -0.3}, {"order": "the ground state's order (spins opposed in all of the V–V pairs at 5.86 Å and none at 6.20 Å)", "energy_meV_per_magnetic_atom": -0.3}, {"order": "spins opposed in half of the V–V pairs at 5.86 Å and 2/3 at 6.20 Å", "energy_meV_per_magnetic_atom": -0.1}, {"order": "spins opposed in half of the V–V pairs at 5.86 Å and none at 6.20 Å", "energy_meV_per_magnetic_atom": -0.1}, {"order": "parallel spins", "energy_meV_per_magnetic_atom": 0}]}, "ground_state": {"method": "r²SCAN+U+rVV10", "program": "dft", "energy_above_hull_meV_per_atom": 8}, "notes_on_the_results": {"notes": ["By their coarse meshes of k-points, the list's energies can be several meV off.", "The lowest orders that were compared lie within 1 meV per magnetic atom of each other, so in this method the crystal would order only below about 10 K, if at all, unless other pairs of spins couple more strongly.", "The crystal's relaxation began in space group P-31c with 16 atoms in the primitive cell, and didn't keep that symmetry.", "The magnetic order is undecided, since the lowest states are too close to rank with confidence. One of them has a net moment of 2.0 μB per formula unit, and the values are for another. Spins are opposed in all of the V–V pairs at 5.86 Å and in none at 6.20 Å. The spins form alternating (001) layers, 5.9 Å apart.", "This is the lowest state found from 15 collinear starts. The list's distances and energies, per V, are from rougher runs with fewer k-points, on the structure relaxed from parallel spins. With the full k-points, and relaxed only where that promised a gain, this state lies 0.3 meV per V below parallel spins. Relaxing this order promised next to no gain, so its structure is the one to which the parallel start relaxed. The gap depends on the order: in r²SCAN+U+rVV10 and on the same k-points, another state, with a net moment of 2.0 μB per formula unit, has a gap that is 0.07 eV narrower. In the rougher runs, an opposed order at 0.0 meV per V has a gap in r²SCAN+U+rVV10 that is 0.15 eV wider than parallel spins'. The list leaves out further states, from 0.0 up.", "The electrons with a U may settle in several states, and this is the lowest that a search found in this cell. The orbitals with a U have less symmetry than the starting structure, and the atoms were free to follow. A run that starts from free atoms' orbitals, with high parallel spins, ends instead in a metal. That lies 47 meV per atom above the lowest state that a search of the orbitals finds, with both on a starting guess that a learned potential had relaxed and DFT hadn't."]}}